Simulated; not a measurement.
{"formula": "Hf4AuC2Bi", "space_group": "P-6m2", "property": "Mössbauer parameters", "of": {"nucleus": "197Au"}, "method": {"name": "r²SCAN", "program": "dft", "known_error": "Those of linear gold(I) were 11 to 38% too small, and those of square-planar gold(III) up to 1.9 mm/s off, most of all where the measured one is near zero."}, "notes": ["Spin–orbit coupling is left out, which can move the gradients at and beside Hf, Au and Bi. In our tests it moved some heavy elements' by next to nothing, and Bi's in Bi₂Se₃ by over half.", "The line was fitted to shifts from −1.47 to +2.45 mm/s, so one outside that range may be further off."], "structure": {"cell": {"a": 3.355, "c": 14.127}, "sites": [["Hf", "2g", 0, 0, 0.3296], ["Hf", "2h", "1/3", "2/3", 0.1557], ["Au", "1a", 0, 0, 0], ["C", "2i", "2/3", "1/3", 0.2449], ["Bi", "1d", "1/3", "2/3", 0.5]], "relaxed_in": "r²SCAN", "starting_structure": "a calculated one from the Open Quantum Materials Database"}, "values": {"sites": {"Au": {"isomer_shift_mm_per_s": null, "quadrupole_splitting_mm_per_s": -4.89, "Vzz_1e21_V_per_m2": -46.1, "asymmetry": 0, "Vzz_axis": "along c"}}}, "ground_state": {"method": "r²SCAN", "program": "dft", "energy_above_hull_meV_per_atom": 72, "magnetic_order": "none"}, "notes_on_the_results": {"notes": ["The parameters are for atoms at rest. Velocities are for the γ ray of 77.3 keV. The splitting has the sign of eQVzz, for the ground level's tabulated quadrupole moment Q of +547 mb (Stone, IAEA, INDC(NDS)-0833, 2021).", "At Au the isomer shift comes out as +6.00 mm/s.", "By Löwdin's projections in the DFT code, Au's d orbitals hold 9.56 electrons, and dxy + dx²−y² − (dxz + dyz)/2 − dz² is +0.07, with z along the axis of Vzz. These counts move charge from anions to cations, so they compare only between sites with like neighbours, and to about 0.03 electron. A positive imbalance makes Vzz more positive, but uneven p orbitals, which aren't counted, often outweigh it.", "The isomer shift is against a source in Pt, from the density at the nucleus by a straight line that is fitted to the measured shifts of 12 sites. It misses those by nearly a fifth of their range, so the shift isn't given as a value."]}, "run_times": {"this_property": ["r²SCAN single point with electric field gradients (8 atoms, 3,456 k-points): 68 s on 4 vCPUs (Intel Xeon).", "r²SCAN single point with electric field gradients on a coarser k-mesh as a check (8 atoms, 1,805 k-points): 66 s on 4 vCPUs (Intel Xeon).", "r²SCAN single point (8 atoms, 900 k-points): 81 s on 4 vCPUs (Intel Xeon).", "Together these used 14 vCPU-minutes."]}}